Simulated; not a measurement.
{"material": "amorphous Al₆₀Zn₂₇P₁₃ oxide", "family": "silicate glasses and oxynitrides", "design": {"base": "Al", "second": "Zn", "second_percent": 27, "third": "P", "third_percent": 13, "fourth": null, "fourth_percent": 0, "nitrogen": 0}, "nominal_atomic_percent": {"Al": 24.05, "O": 59.92, "P": 5.21, "Zn": 10.82}, "method": "One cell of this glass, which learned potentials quenched from the melt and DFT then relaxed. One cell's values scatter about the glass's. Springs kept the hot anions from pairing. So fast a quench leaves more disorder than a real glass has, and the composition may really crystallise or unmix. VASP then calculated the cells in r²SCAN+rVV10 at one k-point, without spin. A cell counts as relaxed if no force is over 0.15 eV/Å. A learned potential proposes how the ions follow a strain or a field, and directions in which it slides are pinned. That can leave one cell's modulus a fifth too high. The moduli are Voigt's averages, an upper bound. Neighbours are counted within 1.32 times the cation's usual distance to its three nearest anions, and their means are over the cations. The mean bond length averages each kind of bond's median. The formation energy is from the elements' crystals and molecules, whose runs had their own cutoff and k-meshes, with no correction. The electrons' responses are plain r²SCAN's. The spectrum is of independent electrons on a finer mesh, with the empty bands raised by HSE06's shift. Tauc's line is fitted where α is 30,000 to 200,000 per cm, and no gap is given where it ends well below the cells' lowest transitions. The index is at 633 nm, from ε∞ in a finite field, with that spectrum's dispersion.", "check_against_measurements": {"summary": "Against measurements on dense films and bulk glasses of oxides and oxynitrides, this method's mean error, and its root-mean-square error in a change, were: density 1% low and 5% (45 cases); Young's modulus 18% low and 21% (29 cases); index 1% high and 3% (34 cases); dielectric constant κ 3% low and 37% (76 cases); Tauc gap 13% low and 23% (31 cases, and 1 with no value). Over amorphous materials of all sorts, they were 1% high and 2% for 50 bond lengths, and 1% high and 13% for 53 coordination numbers. No formation energy or thermal conductivity was compared.", "properties": {"density": {"bar": "met", "least_change_taken_as_resolved": "12%"}, "Young's modulus": {"bar": "missed, with an error in a change of 21% (23% among films), against a bar of 11% and 64% for predicting no change", "least_change_taken_as_resolved": "26%"}, "refractive index": {"bar": "missed, with an error in a change of 4.1% among films, against a bar of 3.5% and 19% for predicting no change", "least_change_taken_as_resolved": "7%"}, "dielectric constant κ": {"bar": "missed, with an error in a change of 37% (45% among films), against a bar of 15% and 90% for predicting no change", "least_change_taken_as_resolved": "45%"}, "Tauc gap": {"bar": "missed, with an error in a change of 23%, against a bar of 9% and 39% for predicting no change", "least_change_taken_as_resolved": "26%"}, "mean bond length": {"bar": "missed, with an error in a change of 2.7% among films, against a bar of 2% and 22% for predicting no change", "least_change_taken_as_resolved": "4%"}, "mean coordination number": {"bar": "missed, with an error in a change of 13% (15% among films), against a bar of 10% and 69% for predicting no change", "least_change_taken_as_resolved": "17%"}}}, "atoms_in_the_cell": {"Al": 25, "O": 61, "P": 5, "Zn": 11}, "density_g_per_cm3": 3.426, "youngs_modulus_gpa": 117.107, "mean_coordination": 4.317, "mean_bond_length_angstrom": 1.82, "formation_energy_ev_per_atom": -2.744, "static_dielectric_constant": 7.315, "refractive_index": 1.664, "tauc_gap_ev": 4.78, "bulk_modulus_gpa": 98.887, "shear_modulus_gpa": 44.95, "electronic_dielectric_constant": 2.724, "hse06_gap_between_levels_at_gamma_ev": 4.835, "failures": [], "structure_from_the_learned_potential": {"cubic_cell_side_angstrom": 10.683, "positions_angstrom": {"Al": [[5.756, 1.591, 6.908], [5.214, 7.209, 5.722], [1.123, 7.866, 8.044], [7.03, 7.507, 3.476], [3.243, 0.726, 4.893], [0.222, 0.871, 5.849], [3.686, 3.702, 7.89], [10.318, 3.422, 0.691], [1.562, 9.554, 10.252], [5.662, 6.14, 8.06], [7.968, 2.018, 9.495], [3.727, 7.559, 3.406], [6.365, 1.126, 1.41], [3.737, 4.829, 3.892], [8.28, 9.21, 2.149], [1.589, 8.875, 5.187], [1.942, 3.474, 5.233], [6.895, 4.727, 5.145], [10.419, 6.815, 0.527], [7.217, 6.716, 0.243], [8.826, 5.49, 2.543], [9.482, 10.012, 8.62], [1.734, 5.272, 9.844], [5.315, 2.577, 4.294], [9.47, 0.248, 0.637]], "O": [[0.292, 3.821, 6.069], [3.717, 6.418, 4.91], [0.218, 9.949, 5.099], [1.381, 2.855, 0.568], [4.521, 2.225, 7.958], [4.406, 7.323, 7.368], [7.732, 0.052, 1.54], [6.183, 5.815, 6.336], [1.037, 8.004, 0.35], [9.506, 1.493, 4.883], [8.587, 4.192, 5.66], [9.933, 9.646, 1.829], [5.422, 7.782, 4.018], [4.843, 4.746, 8.686], [1.879, 7.987, 3.643], [0.036, 10.412, 10.042], [0.245, 5.153, 0.091], [3.012, 5.903, 0.142], [3.859, 8.772, 2.143], [7.659, 5.226, 1.214], [6.425, 2.975, 5.657], [3.846, 6.028, 2.424], [6.716, 2.255, 0.052], [8.513, 0.379, 9.769], [5.347, 6.743, 0.477], [1.753, 1.658, 5.454], [3.576, 3.028, 4.227], [7.285, 2.052, 7.892], [10.126, 6.707, 2.292], [9.5, 2.938, 9.766], [2.997, 9.821, 5.689], [1.895, 1.329, 9.25], [6.955, 6.608, 9.095], [4.913, 0.153, 1.347], [7.429, 0.085, 5.985], [2.396, 3.713, 9.209], [5.568, 10.384, 7.54], [5.556, 4.485, 3.877], [7.693, 5.911, 3.871], [2.259, 9.087, 8.712], [1.914, 4.719, 3.941], [7.903, 9.333, 7.965], [3.146, 0.289, 3.165], [6.455, 8.44, 6.208], [2.924, 4.279, 6.487], [4.877, 1.13, 5.33], [10.169, 6.059, 5.135], [1.478, 7.66, 6.362], [8.92, 7.215, 10.48], [2.455, 10.339, 0.883], [3.758, 2.162, 0.035], [4.817, 4.338, 0.932], [8.114, 8.839, 3.847], [6.24, 2.204, 2.794], [10.177, 0.618, 7.44], [7.298, 7.823, 1.738], [9.766, 4.017, 2.402], [10.191, 8.411, 8.284], [9.86, 1.766, 1.386], [1.637, 6.265, 8.474], [9.643, 5.462, 7.533]], "P": [[9.901, 4.952, 6.133], [4.293, 5.768, 0.912], [3.624, 10.255, 1.893], [2.388, 2.405, 10.204], [6.844, 9.697, 6.943]], "Zn": [[5.24, 3.136, 9.865], [0.829, 8.7, 2.196], [8.82, 6.964, 8.5], [9.591, 2.262, 3.18], [8.942, 10.103, 4.903], [8.278, 2.282, 6.238], [3.776, 9.302, 7.501], [6.409, 4.007, 2.018], [0.043, 1.686, 8.967], [0.736, 6.13, 3.689], [2.698, 6.193, 6.703]]}}, "structure_relaxed_by_dft": {"cubic_cell_side_angstrom": 10.696, "positions_angstrom": {"Al": [[5.759, 1.602, 6.914], [5.219, 7.222, 5.736], [1.126, 7.876, 8.051], [7.04, 7.52, 3.491], [3.247, 0.731, 4.889], [0.223, 0.868, 5.85], [3.682, 3.708, 7.901], [10.325, 3.426, 0.699], [1.564, 9.557, 10.267], [5.664, 6.144, 8.069], [7.968, 2.025, 9.512], [3.737, 7.569, 3.413], [6.378, 1.115, 1.415], [3.749, 4.833, 3.899], [8.292, 9.212, 2.143], [1.589, 8.884, 5.19], [1.942, 3.474, 5.23], [6.903, 4.729, 5.155], [10.431, 6.823, 0.518], [7.224, 6.722, 0.241], [8.837, 5.502, 2.549], [9.499, 10.026, 8.631], [1.739, 5.286, 9.861], [5.326, 2.578, 4.299], [9.486, 0.248, 0.638]], "O": [[0.292, 3.839, 6.054], [3.731, 6.423, 4.915], [0.215, 9.957, 5.102], [1.373, 2.86, 0.571], [4.523, 2.231, 7.97], [4.409, 7.331, 7.378], [7.743, 0.036, 1.52], [6.184, 5.821, 6.343], [1.041, 8.007, 0.353], [9.517, 1.489, 4.89], [8.595, 4.201, 5.668], [9.947, 9.656, 1.832], [5.432, 7.799, 4.033], [4.842, 4.75, 8.697], [1.883, 7.989, 3.65], [0.038, 10.414, 10.058], [0.247, 5.16, 0.092], [3.018, 5.888, 0.16], [3.864, 8.793, 2.163], [7.674, 5.23, 1.213], [6.439, 2.975, 5.664], [3.867, 6.039, 2.43], [6.714, 2.249, 0.057], [8.535, 0.395, 9.775], [5.352, 6.743, 0.473], [1.752, 1.658, 5.45], [3.582, 3.024, 4.235], [7.288, 2.062, 7.904], [10.14, 6.716, 2.287], [9.498, 2.947, 9.791], [2.999, 9.834, 5.685], [1.886, 1.349, 9.262], [6.961, 6.607, 9.107], [4.915, 0.158, 1.358], [7.431, 0.083, 6.002], [2.401, 3.727, 9.227], [5.573, 10.4, 7.556], [5.565, 4.475, 3.887], [7.695, 5.916, 3.873], [2.258, 9.104, 8.719], [1.929, 4.724, 3.94], [7.91, 9.358, 7.985], [3.143, 0.296, 3.161], [6.461, 8.453, 6.233], [2.919, 4.277, 6.493], [4.88, 1.133, 5.343], [10.171, 6.052, 5.094], [1.48, 7.67, 6.367], [8.928, 7.229, 10.496], [2.472, 10.339, 0.877], [3.745, 2.175, 0.045], [4.838, 4.342, 0.944], [8.127, 8.852, 3.846], [6.261, 2.192, 2.804], [10.191, 0.625, 7.446], [7.307, 7.818, 1.747], [9.773, 4.027, 2.406], [10.206, 8.423, 8.295], [9.87, 1.769, 1.395], [1.65, 6.281, 8.492], [9.67, 5.503, 7.504]], "P": [[9.912, 4.964, 6.113], [4.304, 5.768, 0.921], [3.628, 10.271, 1.896], [2.38, 2.42, 10.219], [6.849, 9.711, 6.963]], "Zn": [[5.234, 3.138, 9.887], [0.821, 8.699, 2.206], [8.825, 6.976, 8.506], [9.611, 2.271, 3.19], [8.943, 10.123, 4.908], [8.298, 2.28, 6.257], [3.787, 9.321, 7.517], [6.438, 3.998, 2.019], [0.034, 1.698, 8.981], [0.752, 6.133, 3.67], [2.69, 6.192, 6.7]]}}, "run_times": ["melt and quench on the learned potential PET-MAD-S 1.6 (with VASP's single points, to correct its pressure), 6 runs (97 to 102 atoms): 3,187 to 6,411 s each on 4 vCPUs (AMD EPYC, Intel Xeon).", "r²SCAN+rVV10 relaxation in VASP, 6 runs (97 to 102 atoms): 453 to 850 s each on 16 vCPUs (AMD EPYC, Intel Xeon).", "r²SCAN response to a field in VASP, 4 runs (97 to 102 atoms): 1,052 to 1,454 s each on 16 vCPUs (AMD EPYC, Intel Xeon).", "r²SCAN+rVV10 force constants in VASP, 4 runs (97 to 102 atoms): 920 to 1,899 s each on 16 vCPUs (AMD EPYC, Intel Xeon).", "r²SCAN+rVV10 elastic constants in VASP, 6 runs (97 to 102 atoms): 1,375 to 2,413 s each on 16 vCPUs (AMD EPYC, Intel Xeon).", "HSE06 levels in VASP, 4 runs (97 to 102 atoms): 132 to 247 s each on 16 vCPUs (AMD EPYC, Intel Xeon).", "r²SCAN optical spectrum in VASP, 4 runs (97 to 102 atoms): 401 to 869 s each on 16 vCPUs (AMD EPYC, Intel Xeon)."]}